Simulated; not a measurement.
{"formula": "CoSCl", "space_group": "C2/m", "property": "refractive index and optical absorption", "method": {"name": "r²SCAN+rVV10 by independent particles, moved to HSE06's gap, without excitons, local fields, phonons or spin–orbit coupling", "program": "dft"}, "notes": ["The onsets share the error of HSE06's gap. In our tests on eight compounds of Cr, Fe, Co or Ni without moments, HSE06's gap was always wider than the measured one, by 0.5 to 2.3 eV, about as much as it lay above plain r²SCAN's.", "Coordinates of k are in the reciprocal axes of the conventional cell."], "caution": "Some of these results are doubtful; see the notes after them.", "values": {"refractive_index_at_long_wavelengths": 2.71, "electronic_permittivity": 7.37, "refractive_index_at_589_nm": 3.01, "refractive_index_at_589_nm_by_polarisation": {"perpendicular to the bc plane": 2.58, "along c": 3.21, "along b": 3.21}, "birefringence_at_long_wavelengths": 0.499, "birefringence_at_589_nm": 0.638, "abbe_number": null, "onset_of_direct_absorption_at_1_per_μm_eV": 2.7, "onset_above_band_gap_eV": 0.27, "onset_of_direct_absorption_at_10_per_μm_eV": 2.95, "direct_absorption_at_589_nm_per_μm": 0, "efficiency_of_an_ideal_solar_cell_0.5_μm_thick_by_direct_absorption_percent": 8.2}, "structure": {"cell": {"a": 12.412, "b": 3.235, "c": 5.839, "beta": 116.35}, "sites": [["Co", "4i", 0.2484, 0, 0.2387], ["S", "4i", 0.3525, 0, 0.0199], ["Cl", "4i", 0.1323, 0, 0.4652]], "relaxed_in": "r²SCAN+rVV10", "starting_structure": "a calculated one from the Open Quantum Materials Database"}, "ground_state": {"method": "r²SCAN+rVV10", "program": "dft", "energy_above_hull_meV_per_atom": 71, "magnetic_order": "none"}, "notes_on_the_results": {"notes": ["The shift to HSE06's gap, of 1.43 eV, is probably set by d or f levels. It would then be false for the other transitions, and this spectrum far from the real one.", "Every transition is moved up by 1.43 eV, which makes the least direct gap 2.54 eV, as in HSE06. The band gap in HSE06 is 2.43 eV, and without phonons nothing is absorbed between the two.", "The transition across r²SCAN+rVV10's least direct gap, at the zone-boundary point k = (1, 0, −0.5), is forbidden or nearly so: its Kane energy 2|p|²/m is under 0.01 eV. The first transition at that point whose mean Kane energy is 1 eV or more lies 2.79 eV higher.", "Some polarisation reaches 1 per μm at 2.66 eV, and at 2.79 eV all of them do, a spread of 0.12 eV. The first polarisation lies at 17° from a and the last along b, 90° apart.", "Up to 10 eV, the mean ε₂, smoothed by 0.1 eV, has peaks of 12 at 4.1 eV and 6.4 at 5.9 eV.", "The mean index rises by 0.3572 from 656 to 486 nm, for an Abbe number of 5.6, which doesn't count, since the crystal absorbs at or near those wavelengths.", "Sunlight (AM1.5G) offers 7.1 mA/cm² above the band gap of 2.43 eV, of which a film 500 nm thick on a mirror, with no reflection at its front, absorbs 4.2 by direct transitions. With only the radiative loss of a perfect absorber with that gap, a film's efficiency would be 8.2%. That is as uncertain as the absorption near the edge.", "The shift exceeds the gap that it corrects, so the strength of the absorption near the edge is uncertain. Local fields would lower the index and the absorption most for light polarised perpendicular to its layers. In our tests on four layered semiconductors, that index less the one within the layers was 0.2 to 0.6 too high, so a large birefringence may be half the real one, and a small one many times too small or of the wrong sign.", "If this gap lies between the filled and the empty d levels of Co, HSE06 may overstate it, since in pyrite it sets such levels over 1 eV farther apart than GW does (Zhang and Jiang, 2021, Front. Chem. 9, 747972). The onsets would then be too high, and the index too low.", "The remaining notes are on the crystal's structure and ground state.", "At its size, the gap in r²SCAN+rVV10 is typically 20 to 40% too narrow, by our tests, and can be under half the real one."], "on_the_method": {"known_error": "In our test on pyrite, in which so large a shift was set by d levels, this method put the edge of absorption over 1 eV too high."}}, "run_times": {"this_property": ["HSE06 single point with band energies (6 atoms, 135 k-points, bands at 9 k-points): 21 s on 16 vCPUs (Intel Xeon).", "r²SCAN+rVV10 single point with independent-particle optics (6 atoms, 160 k-points, 80-point k-mesh for the optics, 62 bands, k·p interpolation between the k-points): 35 s on 4 vCPUs (Intel Xeon).", "r²SCAN+rVV10 single point with independent-particle optics (6 atoms, 160 k-points, 1 k-point for the optics, 19 empty bands): 17 s on 4 vCPUs (Intel Xeon).", "Together these used 9.1 vCPU-minutes."]}}